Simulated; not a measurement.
{"formula": "ZrPdPtAu", "space_group": "I-4m2", "property": "relaxed structure and formation energy", "method": {"name": "r²SCAN", "program": "dft", "known_error": "On alloys and other crystals with few anions or none in our tests, it missed measured formation enthalpies by 0.05 eV per atom and volumes by 1.5% on average. Its competing phases and elements may have used any of our builds. Put on one zero, their energies agreed within 0.13 meV per atom in nine of ten, but about one magnetic run in fifty ended in another state."}, "notes": ["A learned potential took the relaxation's first steps, and DFT finished it. No distortion of lower symmetry was looked for, except any that an order of spins or orbitals brings, so the crystal may be unstable against one.", "The values with spin–orbit coupling rest on a further run, with no atom moved. All the others leave it out.", "The hull is built from a list of measured and predicted phases of these elements, in the same method. Most of those were relaxed by a learned potential and then loosely by DFT, which in a few left the potential's cell as it was.", "In our tests the cohesive energies of 22 transition metals missed by 0.4 eV per atom on average, and a compound carries its elements' errors in proportion.", "The states at the Fermi level are averaged over about 0.1 eV.", "The formation energy is relative to ω-Zr (lower in r²SCAN than its usual form), fcc Pd (ferromagnetic in r²SCAN, unlike the real metal; the moments lower that metal by about 10 meV per Pd atom), fcc Pt and fcc Au.", "Our list of phases has no other structure of this formula, so none was compared."], "values": {"formation_energy_eV_per_atom": -0.841, "energy_above_hull_meV_per_atom": 9, "cohesive_energy_eV_per_atom": 5.56, "band_gap_eV": 0.0, "states_at_fermi_level_per_eV_per_atom": 0.32, "unenhanced_sommerfeld_coefficient_mJ_per_K2_per_mol_of_atoms": 0.74, "density_g_per_cm3": 14.57, "volume_Å3_per_atom": 16.8, "magnetic_order": "none", "formation_energy_with_spin_orbit_eV_per_atom": -0.84, "band_gap_with_spin_orbit_eV": 0.0, "states_at_fermi_level_with_spin_orbit_per_eV_per_atom": 0.32, "dimensions_of_bonding": 3, "is_polar": false, "nearest_neighbours_Å": {"Pd–Au": 2.87, "Zr–Pd": 2.87, "Zr–Pt": 2.87}, "neighbours": {"Zr": "4 Pd at 2.87 Å, 4 Pt at 2.87 Å and 4 Au at 2.88 Å [cuboctahedron]", "Pd": "4 Zr at 2.87 Å, 4 Au at 2.87 Å and 4 Pt at 2.88 Å [cuboctahedron]", "Pt": "4 Zr at 2.87 Å, 4 Au at 2.87 Å and 4 Pd at 2.88 Å [cuboctahedron]", "Au": "4 Pd at 2.87 Å, 4 Pt at 2.87 Å and 4 Zr at 2.88 Å [cuboctahedron]"}, "lowest_mixture_of_other_formulas": [{"formula": "ZrPdAu2", "space_group": "Pmmn", "share_of_atoms": 0.5, "formation_energy_eV_per_atom": -0.665, "structure_is_from": "OQMD"}, {"formula": "ZrPdPt2", "space_group": "P4/mmm", "share_of_atoms": 0.5, "formation_energy_eV_per_atom": -1.035, "structure_is_from": "OQMD"}], "energy_above_that_mixture_meV_per_atom": 9}, "structure": {"cell": {"a": 4.079, "c": 8.079}, "sites": [["Zr", "2a", 0, 0, 0], ["Pd", "2c", 0, 0.5, 0.25], ["Pt", "2d", 0, 0.5, 0.75], ["Au", "2b", 0, 0, 0.5]], "relaxed_in": "r²SCAN", "before_relaxation": {"source": "a calculated one from the Alexandria database", "space_group": "I-4m2", "cell": {"a": 4.109, "c": 8.154}, "sites": [["Zr", "2a", 0, 0, 0], ["Pd", "2c", 0, 0.5, 0.25], ["Pt", "2d", 0, 0.5, 0.75], ["Au", "2b", 0, 0, 0.5]]}}, "notes_on_the_results": {"notes": ["No lower state came from starting with parallel spins."]}, "run_times": {"relaxation_and_ground_state": ["The learned potential PET-MAD, first guess at the structure, which DFT may not use (4 atoms): 13 s on 4 vCPUs (AMD EPYC).", "r²SCAN single point, 4 runs (4 atoms): from 7 s (432 k-points, light settings) to 10 s (432 k-points, spin-polarised, light settings) on 4 vCPUs (AMD EPYC), summing to 34 s.", "r²SCAN relaxation (4 atoms, 600 k-points, 4 steps): 12 s on 4 vCPUs (AMD EPYC).", "r²SCAN relaxation (4 atoms, 3,456 k-points, 5 steps): 15 s on 16 vCPUs (AMD EPYC).", "r²SCAN single point with band energies (4 atoms, 800 k-points, bands at 278 k-points): 20 s on 4 vCPUs (AMD EPYC).", "r²SCAN single point with density of states (4 atoms, 2,025 k-points): 19 s on 4 vCPUs (AMD EPYC).", "r²SCAN+SOC single point with density of states (4 atoms, 2,025 k-points): 19 s on 16 vCPUs (AMD EPYC).", "Together these used 16 vCPU-minutes."]}}